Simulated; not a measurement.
{"formula": "BiTeI", "space_group": "P3m1", "property": "the electronic and static permittivities, Born charges and optical vibrations at Γ", "method": {"name": "the dielectric response, starting from the crystal as relaxed in r²SCAN0", "program": "our DFT code", "run_in": "r²SCAN0", "by_quantity": ["birefringence: r²SCAN0, of the electrons alone, at long wavelengths; in size", "refractive index: r²SCAN0, of the electrons alone, at long wavelengths"], "in_general": "Perturbation theory gives the electronic permittivity and, except in most magnets, the Born charges. Where it can't take the ground state's functional, another stands in. Harmonic vibrations give the ions' part. Against measurements, r²SCAN's electronic permittivity was typically 5% off (HSE06's 2%), at worst 31% high or 66% low, and the top frequency 3%. Across 120 crystals, r²SCAN's static permittivity was typically 4% off below 20, and 21% above. Our DFT code gives the electrons' response and force constants. A repeat uses VASP. Our own scripts take slopes where runs give only forces or Berry phases, impose symmetry and sum rules, find the modes, and apply Gonze and Lee's formulas.", "caveats": ["Our DFT code calculated the response to a field and the vibrations at Γ by perturbation theory in r²SCAN0, for the relaxed crystal. The field's k-mesh was a little too coarse. So the response is corrected by two thirds of the change that r²SCAN shows from that mesh to a converged one, since HSE06's electronic permittivity changed by about that share in our tests.", "It is sometimes given in P3, a subgroup of this structure's P3m1."]}, "structure": {"cell": {"a": 4.369, "c": 7.237}, "sites": [["Bi", "1a", 0, 0, 0], ["Te", "1b", "1/3", "2/3", 0.2306], ["I", "1c", "2/3", "1/3", 0.712]], "relaxed_in": "r²SCAN0", "starting_structure": "a calculated one from the Materials Project"}, "values": {"electronic_permittivity": 8.81, "static_permittivity": 27.6, "refractive_index": 2.968, "birefringence": 0.885, "lowest_optical_vibration_at_Γ_in_cm⁻¹": 56, "highest_vibration_at_Γ_without_the_longitudinal_shift_in_cm⁻¹": 157, "highest_vibration_at_Γ_with_the_longitudinal_shift_in_cm⁻¹": 159}, "notes_on_the_results": {"notes": ["Our DFT code calculated the response to a field and the vibrations at Γ by perturbation theory in r²SCAN0, for the relaxed crystal. The field's k-mesh was a little too coarse. So the response is corrected by two thirds of the change that r²SCAN shows from that mesh to a converged one, since HSE06's electronic permittivity changed by about that share in our tests. Uncorrected, its mean is 8.70.", "Electronic permittivity ε∞, with the ions held: 10.45 in the plane of a and b and 5.51 along c, with a mean of 8.81. Well below the gap and above the vibrations, the mean gives a refractive index of 2.968, and the birefringence is 0.885, with the lower index for a field along c.", "Born charges in e, as means over directions: Bi +4.37 (principal values +1.59, +5.76 and +5.76), Te −2.05 (principal values −2.99, −2.99 and −0.17), I −2.32 (principal values −2.77, −2.77 and −1.42). For a shift and a field along c they are +1.59, −0.17 and −1.42.", "Static permittivity, with the ions free and the cell held: 38.3 in the plane of a and b and 6.38 along c, with a mean of 27.6. Of the 18.8 that the ions add to the mean, 16.2 comes from the vibration at 56 cm⁻¹ (kinetic energy 64% I and 36% Bi) and 2.34 from that at 111 cm⁻¹ (72% Te and 19% Bi). The polar vibrations' mean frequency, weighted by what each adds and taken over inverse squares, is 59 cm⁻¹.", "Optical vibrations at Γ, without the longitudinal shift, in cm⁻¹: 56* (×2), 101*, 111* (×2), 157*. Those marked * are infrared-active. The lowest one's kinetic energy is 64% I and 36% Bi, and the highest one's 51% Te and 47% Bi. With the field that a long polar wave brings, the highest frequency in any direction is 159 cm⁻¹, and that vibration's kinetic energy is 49% Bi and 46% Te."]}, "run_times": {"this_calculation": ["Our DFT code, r²SCAN0 DFPT Γ-point phonons with their ground state (3 atoms, 144 k-points): 2.5 min on 32 vCPUs (Intel Xeon).", "Our DFT code, r²SCAN0 single point (3 atoms, 48 k-points): 23 s on 16 vCPUs (Intel Xeon).", "Our DFT code, r²SCAN0 DFPT permittivity and Born charges with their ground state (3 atoms, 48 k-points): 59 s on 16 vCPUs (Intel Xeon).", "Our DFT code, r²SCAN0 DFPT permittivity and Born charges with their ground state (3 atoms, 196 k-points): 2.6 min on 32 vCPUs (Intel Xeon).", "Our DFT code, r²SCAN DFPT permittivity and Born charges with their ground state, 3 runs (3 atoms): from 23 s (48 k-points) to 2.9 min (144 k-points, 144-point k-mesh for the field's response in a reduced basis) on 4 vCPUs (Intel Xeon), summing to 5.7 min.", "Together these used 3.4 vCPU-hours."]}}